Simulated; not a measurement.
{"formula": "C2H10CdCl4N2", "space_group": "P2_1/c", "property": "lattice thermal conductivity", "of": {"temperature_K": 300}, "method": {"name": "the phonons' Boltzmann equation with three-phonon, four-phonon and isotope scattering, and wave-like tunnelling between branches, on forces from r²SCAN+rVV10", "program": "The DFT code, phono3py 4.13 and FourPhonon 1.3, with our own scripts for the force constants", "known_error": "In our tests near 300 K, some in PBEsol, crystals that were too anharmonic for this method or had imaginary modes came out at 0.3 to 4 times the measured value."}, "notes": ["An element's sites are numbered in the order in which the structure lists them.", "Wavevectors q are in the reciprocal axes of the conventional cell.", "The remaining notes are on the crystal's structure and ground state.", "The gap in r²SCAN+rVV10 is typically 20 to 30% too narrow, by our tests."], "caution": "Some of these results are doubtful; see the notes after them.", "values": {"conductivity_W_per_m_K": null}, "structure": {"cell": {"a": 8.602, "b": 7.313, "c": 7.235, "beta": 92.7}, "sites": [["N", "4e", 0.2823, 0.0192, 0.4725], ["H", "4e", 0.1923, 0.55, 0.0321], ["H", "4e", 0.2698, 0.4933, 0.8302], ["H", "4e", 0.2714, 0.1575, 0.5016], ["H", "4e", 0.4392, 0.6979, 0.0125], ["H", "4e", 0.4401, 0.535, 0.1944], ["Cd", "2a", 0, 0, 0], ["C", "4e", 0.4349, 0.5521, 0.0443], ["Cl", "4e", 0.0397, 0.7029, 0.2041], ["Cl", "4e", 0.2967, 0.0498, 0.0296]], "relaxed_in": "r²SCAN+rVV10", "starting_structure": "a measured one from the Crystallography Open Database"}, "ground_state": {"method": "r²SCAN+rVV10", "program": "dft", "energy_above_hull_meV_per_atom": 59, "magnetic_order": "none"}, "notes_on_the_results": {"notes": ["The conductivity isn't settled, since the calculation gives its phonons a mean width of 35.1% of their frequencies, counting none as over 100%, which is too wide for the method, whose limit is 8%. That width may be the method's error, since the crystal has stiff bonds, with phonons up to 3226 cm⁻¹, and where such bonds swing, as in a molecular ion, this method can overstate four-phonon scattering. Without four-phonon scattering, whose calculated rates are unsure once they are so high, the mean width would be 6.3%. The fitted force constants give no imaginary phonon.", "Much of the heat would pass by tunnelling between modes, which this method overestimates in a crystal of weakly bound layers, chains or molecules. The solution itself came to 1.72 W/(m K), as a mean over directions. That and the figures below may be far off, and count as no values. In our tests, crystals that were too anharmonic mostly came out at 0.4 to 0.9 times their measured conductivities, but CuI at 4 times. The force constants were fitted to the forces in 70 randomly displaced supercells, with Born charges found by perturbation theory with r²SCAN.", "By direction, the solution came to 0.87 W/(m K) along a, 2.11 along b and 2.20 along c. The lowest isn't settled, since much of it is tunnelling between modes, which this method overestimates across weakly bound layers or chains.", "The heat capacity is 1.59 MJ/(m³ K). In displacements as large as classical thermal motion's, the cubic forces are 15% of the harmonic ones. The strongest bonds set that figure, which says little of a loosely held atom. Over all the modes, most of which carry little heat, the phonons' widths are on average 35.1% of their frequencies, and would be 6.3% without four-phonon scattering. Four-phonon collisions make 41% of the scattering of those that carry the heat.", "Half of the heat is carried by phonons below 36 cm⁻¹, and nine tenths below 181, in a spectrum that reaches 3226 and whose widest gap runs from 1647 to 3039. Half is carried by free paths of over 2.8 nm, in modes that hold 0.91% of the heat capacity. Half is carried by phonons that are faster than 1.7 km/s, and half by those that live longer than 1.5 ps. These medians follow whichever modes still carry the heat, so more scattering can raise them.", "By frequency, in steps of 25 cm⁻¹ from zero, the shares of the heat are 26, 37, 13, 7, 2, 2, 3, 2, 3 and 3%, with 2% above 250. By branch, counted from the lowest at each wavevector, the first 6 carry 17, 30, 21, 2, 1 and 2%, and the other 108 together 27%.", "These are the 8 modes with the largest shares of the heat on this mesh of 125 wavevectors, each with its number of equivalent wavevectors, its frequency, speed and lifetime, and their joint share: branch 3 at q = (1/5, 0, 0), ×2, 30 cm⁻¹, 3.5 km/s, 4.5 ps, 6.9%; branch 2 at q = (1/5, 0, 0), ×2, 15 cm⁻¹, 1.9 km/s, 14 ps, 6.0%; branch 3 at q = (0, 1/5, 1/5), ×4, 52 cm⁻¹, 2.9 km/s, 1.9 ps, 4.0%; branch 2 at q = (0, 0, 1/5), ×2, 20 cm⁻¹, 2.0 km/s, 6.6 ps, 3.9%; branch 2 at q = (1/5, 1/5, 0), ×4, 26 cm⁻¹, 2.1 km/s, 3.1 ps, 3.2%; branch 2 at q = (1/5, 0, −1/5), ×2, 24 cm⁻¹, 2.0 km/s, 6.0 ps, 3.0%; branch 1 at q = (0, 1/5, 0), ×2, 18 cm⁻¹, 1.8 km/s, 4.6 ps, 2.3%; branch 2 at q = (0, 1/5, 0), ×2, 21 cm⁻¹, 2.1 km/s, 2.9 ps, 2.0%. The modes nearest Γ also stand for the longer waves that the mesh misses, so their shares, and those of the lowest frequencies, depend on the mesh. The four-phonon rates are sampled at random, so the lifetime and share of a mode that is scattered mostly that way can be far off.", "It would be 14% higher without four-phonon scattering, the same with one isotope of each element, and the same by relaxation times. Tunnelling between modes gives 89% of it, or 1.5 W/(m K), which is left out of the shares of the heat above. Our own correction for the longest sound waves, which phono3py's mesh samples poorly, gives 2% of the conductivity. In grains of 100 nm, whose walls scatter every phonon, it is 1.71 W/(m K), or 99% as much. That includes 1.5 W/(m K) of tunnelling, which was calculated again with the walls' scattering added to the modes' widths. Of the heat in those grains, tunnelling aside, half is carried below 38 cm⁻¹ and nine tenths below 187, and the lowest three branches carry 66%. Tunnelling isn't calculated again for the mean values without four-phonon scattering and with one isotope of each element, but is held at 1.5 W/(m K).", "By the fitted force constants, the lowest optical mode at Γ is 58 cm⁻¹, with 47% of its kinetic energy on Cl (24% on Cl2 and 23% on Cl1), 17% on Cd, 16% on C and 14% on N; and the lowest mode of the waves that double the cell, at q = (1/2, 0, 0), is 27 cm⁻¹, moving the atoms mostly along c, with 48% of its kinetic energy on Cd and 43% on Cl (27% on Cl1 and 15% on Cl2). Under 40 cm⁻¹ the fit can be off by tens of cm⁻¹, and can hide a weak instability. A mode can be low because its atoms are heavy, so these shares needn't show which atom is held most loosely.", "At 300 K its phonons are strongly damped. Heat then also shifts their frequencies, which is left out, and can change the value by a third or more. The widths and the four-phonon share may be too high, and the conductivity too low, since the crystal has stiff bonds, with phonons up to 3226 cm⁻¹, and where such bonds swing, as in a molecular ion, this method can overstate four-phonon scattering. Hydrogen's zero-point motion is large, and its effect on the force constants is left out. In our test, r²SCAN gave LiH 1.5 times its measured conductivity, and NaH 3 times a pressed pellet's.", "A separate calculation of its harmonic spectrum, by frozen waves, found no imaginary mode at its own wavevectors."]}, "run_times": {"this_property": ["Drawing of randomly displaced supercells: 6 s on 4 vCPUs (AMD EPYC).", "r²SCAN+rVV10 single point, 74 runs: from 8 s (152 atoms, 2 k-points) to 27 s (190 atoms, 4 k-points) on 16 vCPUs (AMD EPYC), summing to 18 min.", "r²SCAN DFPT permittivity and Born charges with their ground state (38 atoms, 24 k-points, further k-points of its own for the field's response): 20 s on 16 vCPUs (AMD EPYC).", "phono3py and FourPhonon, phonon Boltzmann transport with three-phonon scattering and randomly sampled four-phonon processes, after a fit of force constants to given forces (38 atoms, 125 three-phonon q-points): 19 min on 16 vCPUs (AMD EPYC).", "Together these used 9.8 vCPU-hours."]}}